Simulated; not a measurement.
{"formula": "Ho2In", "space_group": "P6_3/mmc", "property": "surface energy and work function", "of": {"face": "(0 0 0 1)", "termination": "half a plane of Ho, with HoIn at 1.67 Å beneath it as cut"}, "method": {"name": "r²SCAN on a slab", "program": "our DFT code", "known_error": "In our r²SCAN tests on four faces of Fe and Ni, work functions were 0.25 to 1.0 eV too low, and Fe's mean surface energy matched measurement; other magnets' are untested."}, "notes": ["The slab was started in the crystal's magnetic order, and no other was tried at the face.", "The surface stress is rough: in our test on one face of a metal, it went from 0.8 to 1.9 N/m with the mesh and the thickness.", "The cut leaves half of one plane on each side, and a face that ends in a whole plane can have very different values.", "The cut breaks 20.3 Ho–In (3.34 to 3.50 Å) and 16.2 Ho–Ho (3.34 to 3.50 Å) bonds per nm², for the two new faces together.", "The slab is bare and stoichiometric. A learned potential (PET-OMat) chose its cut and starting positions, from which r²SCAN relaxed it. A reconstruction may have been missed, and no other thickness was tried.", "The remaining notes are on the crystal's structure and ground state.", "Ho is calculated as trivalent, with its 4f electrons held in the core, so their moment and levels are left out. Its PAW file is pslibrary's, regenerated with an added f projector that was set by agreement with VASP."], "caution": "The crystal's structure or ground state is in some doubt; see the notes after the results.", "structure": {"cell": {"a": 5.334, "c": 6.675}, "sites": [["Ho", "2a", 0, 0, 0], ["Ho", "2c", "1/3", "2/3", 0.25], ["In", "2d", "1/3", "2/3", 0.75]], "relaxed_in": "r²SCAN", "starting_structure": "a measured one from the Crystallography Open Database", "slab": {"atoms": 24, "thickness_A": 13.3, "surface_cell": {"a": 5.33, "b": 9.24, "gamma": 90.0}}}, "values": {"surface_energy_J_per_m2": 1.23, "work_function_eV": 2.87, "tensile_surface_stress_averaged_over_directions_N_per_m": 0.9, "outer_atoms_move_out_from_slab_middle_A": {"Ho": -0.14}}, "ground_state": {"method": "r²SCAN", "program": "our DFT code", "energy_above_hull_meV_per_atom": 0, "magnetic_order_without_4f_moments": "ferromagnetic", "kind_of_order_is_decided_in_this_method": false}, "notes_on_the_results": {"notes": ["Another cut of this face gives 1.18 J/m², as the mean of its two sides.", "The remaining notes are on the crystal's structure and ground state.", "The magnetic order is undecided, since the lowest states are too close to rank with confidence. DFT often gives a metal weak moments, outside its 4f shells, that the real one lacks, so this one's may not be real. In the real crystal, ordered 4f spins can induce such weak moments, and set their order."]}, "run_times": {"this_property": ["The learned potential PET-OMat, first guess at the structure, which DFT may not use (6 atoms): 7 s on 4 vCPUs (AMD EPYC).", "The learned potential PET-OMat, screening and relaxations of candidate slabs, 3 runs (at most 96 atoms): from 28 s (1 face) to 3.0 min (13 faces) on 16 vCPUs (AMD EPYC), summing to 4.0 min.", "Our DFT code, r²SCAN relaxation in a fixed cell, 6 runs (spin-polarised, cell with vacuum): from 24 s (12 atoms, 49 k-points, 4 steps) to 5.4 min (36 atoms, 24 k-points, 6 steps) on 16 vCPUs (AMD EPYC), summing to 12 min.", "Our DFT code, r²SCAN single point, 9 runs (spin-polarised): from 30 s (6 atoms, 1,350 k-points) to 5.1 min (36 atoms, 54 k-points, cell with vacuum) on 16 vCPUs (AMD EPYC), summing to 16 min.", "Our DFT code, r²SCAN single point (6 atoms, 1,210 k-points, spin-polarised): 48 s on 4 vCPUs (AMD EPYC).", "Together these used 8.6 vCPU-hours.", "These runs were for 5 cuts of its faces together."]}}